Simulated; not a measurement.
{"formula": "C26H32N4O8Zn", "space_group": "P-1", "property": "Bader charges", "method": {"name": "r²SCAN+rVV10, with Bader's analysis of the density", "program": "our DFT code", "known_error": "In our tests on over 100 crystals, our DFT code's and VASP's mean charges of an element differed by 0.01 e in the median, and by about 0.3 e at most, in perchlorates, where our DFT code's match a calculation with all the electrons."}, "notes": ["Sites are numbered by element in the order of the structure's list, and are given only where an element's atoms differ by 0.05 e or more.", "A Bader charge is not an oxidation state: in a salt it's usually smaller, and in an alloy it also counts how the atoms share the space.", "Our own script averages the atoms' charges, and gives any maximum of the density on a bond between two like atoms of a non-metal or metalloid to those atoms.", "The remaining notes are on the crystal's structure and ground state.", "The gap in r²SCAN+rVV10 is typically 20 to 30% too narrow, by our tests."], "structure": {"cell": {"a": 8.346, "b": 8.918, "c": 9.899, "alpha": 67.62, "beta": 64.34, "gamma": 77.55}, "sites": [["N", "2i", 0.1267, 0.1559, 0.0273], ["N", "2i", 0.2562, 0.9481, 0.8419], ["H", "2i", 0.0164, 0.3804, 0.9312], ["H", "2i", 0.1029, 0.3761, 0.0679], ["H", "2i", 0.093, 0.4817, 0.3025], ["H", "2i", 0.1484, 0.8007, 0.7117], ["H", "2i", 0.1405, 0.085, 0.1318], ["H", "2i", 0.1417, 0.0734, 0.3505], ["H", "2i", 0.2114, 0.6004, 0.8026], ["H", "2i", 0.2646, 0.0114, 0.7287], ["H", "2i", 0.285, 0.2619, 0.7899], ["H", "2i", 0.2832, 0.7065, 0.9773], ["H", "2i", 0.349, 0.7527, 0.4164], ["H", "2i", 0.3938, 0.2283, 0.9187], ["H", "2i", 0.4266, 0.7536, 0.7744], ["H", "2i", 0.391, 0.9265, 0.9834], ["H", "2i", 0.4668, 0.2355, 0.5158], ["H", "2i", 0.5134, 0.0231, 0.7796], ["Zn", "1a", 0, 0, 0], ["C", "2i", 0.0275, 0.3088, 0.0445], ["C", "2i", 0.1271, 0.7899, 0.2813], ["C", "2i", 0.1578, 0.7168, 0.8229], ["C", "2i", 0.1863, 0.4847, 0.3505], ["C", "2i", 0.2164, 0.6319, 0.3517], ["C", "2i", 0.2448, 0.1802, 0.4238], ["C", "2i", 0.2739, 0.3427, 0.4156], ["C", "2i", 0.2916, 0.7749, 0.8565], ["C", "2i", 0.3025, 0.1765, 0.8971], ["C", "2i", 0.3348, 0.6357, 0.4149], ["C", "2i", 0.3795, 0.0125, 0.8738], ["C", "2i", 0.3973, 0.3491, 0.4731], ["C", "2i", 0.4325, 0.496, 0.4718], ["O", "2i", 0.0449, 0.7894, 0.2008], ["O", "2i", 0.1469, 0.9134, 0.3042], ["O", "2i", 0.1521, 0.186, 0.3418], ["O", "2i", 0.3039, 0.0532, 0.4968]], "relaxed_in": "r²SCAN+rVV10", "starting_structure": "a measured one from the Crystallography Open Database"}, "values": {"mean_charges_e": {"N": -1.15, "H": 0.13, "Zn": 1.28, "C": 0.36, "O": -1.26}, "charges_of_unlike_sites_e": {"H1": 0.03, "H2": 0.0, "H3": 0.1, "H4": 0.05, "H5": 0.45, "H6": 0.66, "H7": 0.01, "H8": 0.43, "H9": 0.04, "H10": 0.03, "H11": 0.09, "H12": 0.01, "H13": 0.01, "H14": 0.02, "H15": 0.09, "H16": 0.04, "C1": 0.36, "C2": 1.74, "C3": 0.01, "C4": -0.02, "C5": -0.02, "C6": 1.66, "C7": -0.02, "C8": 0.34, "C9": 0.34, "C10": -0.04, "C11": 0.33, "C12": -0.04, "C13": -0.01, "O1": -1.27, "O2": -1.3, "O3": -1.23, "O4": -1.24}, "mean_basin_volumes_Å3": {"N": 10.2, "H": 5.6, "Zn": 9.2, "C": 8.6, "O": 16.6}}, "ground_state": {"method": "r²SCAN+rVV10", "program": "our DFT code", "energy_above_hull_meV_per_atom": 139, "magnetic_order": "none"}, "notes_on_the_results": {"notes": ["The basins leave out 4% of the cell, where the density is under 0.001 electrons per bohr³.", "The remaining notes are on the crystal's structure and ground state.", "Its volume ends 6% smaller than in the measured structure from which it began. The calculation leaves out thermal and zero-point expansion."]}, "run_times": {"this_property": ["Our DFT code, r²SCAN+rVV10 single point with Bader charges (71 atoms, 72 k-points): 49 s on 16 vCPUs (AMD EPYC)."]}}